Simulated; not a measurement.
{"formula": "Fr2Al2Sb2O7", "space_group": "P-3m1", "property": "refractive index and optical absorption", "method": {"name": "r²SCAN by independent particles, moved to HSE06's gap, without excitons, local fields, phonons or spin–orbit coupling", "program": "dft", "known_error": "In our tests on 54 crystals with direct gaps over 1.2 eV, it missed the refractive index measured below the gap by 3% on average, while Abbe numbers were about a quarter too high, and absorption near the edge was often only half the measured."}, "notes": ["If p, d or f levels of Sb form a band edge, spin–orbit coupling mixes them, which can shrink the spread between polarisations.", "The remaining notes are on the crystal's structure and ground state.", "Nearly all the compounds of Fr from which the hull is built are copies of like elements' compounds, so a missing competing phase is likelier than usual.", "The gap in r²SCAN is typically 20 to 30% too narrow, by our tests."], "values": {"refractive_index_at_long_wavelengths": 1.78, "electronic_permittivity": 3.17, "refractive_index_at_589_nm": 1.82, "refractive_index_at_589_nm_by_polarisation": {"across c": 1.84, "along c": 1.78}, "birefringence_at_long_wavelengths": 0.055, "birefringence_at_589_nm": 0.065, "abbe_number": 29, "onset_of_direct_absorption_at_1_per_μm_eV": 4.84, "onset_above_band_gap_eV": 0.08, "onset_of_direct_absorption_at_10_per_μm_eV": 4.93, "direct_absorption_at_589_nm_per_μm": 0, "efficiency_of_an_ideal_solar_cell_0.5_μm_thick_by_direct_absorption_percent": 0.0}, "structure": {"cell": {"a": 5.739, "c": 9.33}, "sites": [["Fr", "2d", "1/3", "2/3", 0.3953], ["Al", "2c", 0, 0, 0.1829], ["Sb", "2d", "1/3", "2/3", 0.8592], ["O", "1a", 0, 0, 0], ["O", "6i", 0.1668, 0.8332, 0.7473]], "relaxed_in": "r²SCAN", "starting_structure": "a guess, made by putting other elements into another crystal's structure, with its cell estimated from like compounds, by learned potentials and a fit to DFT's volumes"}, "ground_state": {"method": "r²SCAN", "program": "dft", "energy_above_hull_meV_per_atom": 0, "magnetic_order": "none"}, "notes_on_the_results": {"notes": ["Every transition is moved up by 0.72 eV, which makes the least direct gap 4.84 eV, as in HSE06. The band gap in HSE06 is 4.76 eV, and without phonons nothing is absorbed between the two.", "The transition across r²SCAN's least direct gap, at K, is allowed: its Kane energy 2|p|²/m is 2.17 eV, as a mean over polarisations (3.3 across c and 0.00 along c). That is summed over the 2 transitions within about 0.03 eV of the lowest.", "Some polarisation reaches 1 per μm at 4.84 eV, and at 5.20 eV all of them do, a spread of 0.36 eV. By axis, it is first reached at 4.84 eV across c and 5.20 eV along c.", "Up to 12 eV, the mean ε₂, smoothed by 0.1 eV, has 5 peaks, of which the lowest in energy and the most prominent are 3.4 at 5.5 eV, 2.0 at 6.9 eV, 2.9 at 7.9 eV and 2.7 at 8.8 eV.", "The onsets share the error of HSE06's gap. In our tests on crystals other than halides to which it gave 4 to 6 eV, HSE06 missed 14 measured band gaps by 0.4 eV on average, nearly always too narrow, and 28 edges of absorption by as much, either way."]}, "run_times": {"this_property": ["HSE06 single point with band energies (13 atoms, 36 k-points, bands at 5 k-points): 15 s on 16 vCPUs (AMD EPYC).", "r²SCAN single point with independent-particle optics, 2 runs (13 atoms, 75 k-points): 27 s (1 k-point for the optics, 28 empty bands) and 11 min (52 empty bands, k·p interpolation between the k-points) on 4 vCPUs (Intel Xeon).", "Together these used 50 vCPU-minutes."]}}